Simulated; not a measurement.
{"formula": "Fe3Ge2O8", "space_group": "P2_1/c", "property": "magnetic ground state among collinear orders", "method": {"name": "r²SCAN+U (U = 2.5 eV on Fe)", "program": "dft", "known_error": "On oxides and halides with a U in our tests, it told rightly whether a magnet has a net moment or is an antiferromagnet in 158 of 184, missed measured ordered moments by 0.3 μB on average, and gave an order to 10 of 11 that really have none. Its competing phases and elements may have used one too. Put on one zero, their energies agreed within 0.13 meV per atom in nine of ten, but about one magnetic run in fifty ended in another state."}, "notes": ["The moments are spins alone, and a site's is that within a sphere whose radius is about 0.4 of its atom's shortest bond.", "A label such as Fe1 counts that element's sites, in the structure's order.", "In our tests on oxides, the gap in r²SCAN with a U missed measured ones by 0.5 eV on average, and was about as often too wide as too narrow."], "caution": "Some of these results are doubtful; see the notes after them.", "structure": {"cell": {"a": 8.548, "b": 8.336, "c": 9.215, "beta": 117.65}, "sites": [["Fe", "4e", 0.07, 0.143, 0.1052], ["Fe", "4e", 0.1959, 0.6161, 0.8721], ["Fe", "4e", 0.3447, 0.6151, 0.6405], ["Ge", "4e", 0.2176, 0.5204, 0.2323], ["Ge", "4e", 0.3698, 0.2496, 0.4865], ["O", "4e", 0.0492, 0.1214, 0.6331], ["O", "4e", 0.0871, 0.5985, 0.6275], ["O", "4e", 0.1701, 0.6385, 0.3671], ["O", "4e", 0.2027, 0.1195, 0.3589], ["O", "4e", 0.2915, 0.6291, 0.1153], ["O", "4e", 0.297, 0.1315, 0.0993], ["O", "4e", 0.405, 0.1066, 0.8585], ["O", "4e", 0.4345, 0.6532, 0.8869]], "relaxed_in": "r²SCAN+U (U = 2.5 eV on Fe)", "starting_structure": "a measured one from the Crystallography Open Database"}, "values": {"magnetic_order": "ferrimagnetic", "kind_of_order_is_decided_in_this_method": true, "net_moment_μB_per_formula_unit": 4.0, "magnetisation_T": 0.32, "site_moments_μB": {"Fe1": -3.96, "Fe2": 3.99, "Fe3": 3.46, "O2": -0.1, "O3": 0.04, "O4": 0.03, "O5": 0.11, "O6": -0.06, "O8": 0.11}, "list_of_orders": [{"order": "the ground state's order (spins opposed in none of the Fe1–Fe1 pairs at 2.96 Å, all of the Fe1–Fe2 pairs at 3.05 Å, all at 3.10 Å, all at 3.96 Å and none of the Fe2–Fe3 pairs at 4.80 Å)", "energy_meV_per_magnetic_atom": -35}, {"order": "spins opposed in all of the Fe1–Fe1 pairs at 2.96 Å, none of the Fe1–Fe2 pairs at 3.05 Å, all at 3.10 Å, all at 3.96 Å and all of the Fe2–Fe3 pairs at 4.80 Å", "energy_meV_per_magnetic_atom": -34}, {"order": "spins opposed in none of the Fe1–Fe1 pairs at 2.96 Å, all of the Fe1–Fe2 pairs at 3.05 Å, all at 3.10 Å, all at 3.96 Å and all of the Fe2–Fe3 pairs at 4.80 Å", "energy_meV_per_magnetic_atom": -34}, {"order": "parallel spins", "energy_meV_per_magnetic_atom": 0}]}, "ground_state": {"method": "r²SCAN+U", "program": "dft", "energy_above_hull_meV_per_atom": 14}, "notes_on_the_results": {"notes": ["By their coarse meshes of k-points, the list's energies can be several meV off.", "Spins are parallel out to 2.95 Å, and opposed in all of the Fe1–Fe2 pairs at 3.07 Å and in all of the Fe1–Fe3 pairs at 3.09 Å. The pairs that O bridges at over 140° are Fe–O–Fe at 3.91 Å (160°), all opposed.", "This is the lowest state found from 78 collinear starts. The list's distances and energies, per Fe, are from rougher runs with fewer k-points, on the structure relaxed from parallel spins. With the two compared states relaxed and with the full k-points, this state lies 37 meV per Fe below parallel spins. The list leaves out further states, from −33 up.", "The electrons with a U may settle in several states, and this is the lowest that a search found in this cell."]}}